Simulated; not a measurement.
{"formula": "LiLuCu2F8", "space_group": "I422", "property": "electric field gradients and quadrupole couplings", "method": {"name": "r²SCAN+U (U = 3 eV on Cu)", "program": "dft", "known_error": "In our tests on 74 crystals, none a known magnet or with a U, 83 quadrupole couplings lay typically 10% from the measured ones, but small ones can be far off, and in four salts with nearly degenerate d orbitals Fe's Mössbauer splittings were mostly 1.6 to 3 times too large."}, "notes": ["The gradients are for atoms at rest. Vzz is the tensor's principal value of largest size. A coupling is the size of eQVzz/h, for the isotope's tabulated quadrupole moment Q (Stone, IAEA, INDC(NDS)-0833, 2021).", "Spin–orbit coupling is left out, which can move the gradients at and beside Lu. In our tests it moved some heavy elements' by next to nothing, and Bi's in Bi₂Se₃ by over half.", "The gradients are those of the magnetic state, whose order, uneven filling of the orbitals or slight distortion can give a site a gradient or an asymmetry that the structure's symmetry forbids. Where it makes a site's atoms differ, the largest is given. An NQR line leaves out the hyperfine field of that order, which would split it.", "The remaining notes are on the crystal's structure and ground state.", "In our tests on five chlorides and bromides, the gap in r²SCAN with a U was up to 1.5 eV too narrow. We have tested no fluoride, whose gap may be several eV too narrow.", "r²SCAN+U can choose the wrong magnetic order, or give one to a crystal that really has none."], "caution": "The crystal's structure or ground state is in some doubt; see the notes after the results.", "structure": {"cell": {"a": 5.194, "c": 10.136}, "sites": [["Li", "2a", 0, 0, 0], ["Lu", "2b", 0, 0, 0.5], ["Cu", "4d", 0, 0.5, 0.25], ["F", "16k", 0.1819, 0.3099, 0.6197]], "relaxed_in": "r²SCAN+U (U = 3 eV on Cu)", "starting_structure": "a calculated one, made by putting other elements into a structure from the Materials Project or the Crystallography Open Database and relaxing it with the learned potential PET-OMat"}, "values": {"sites": {"Li": {"Vzz_1e21_V_per_m2": 0.03, "asymmetry": 0.0, "isotope": "7Li", "quadrupole_coupling_size_MHz": 0.029, "highest_NQR_line_MHz": 0.014}, "Lu": {"Vzz_1e21_V_per_m2": 9.22, "asymmetry": 0.0, "isotope": "175Lu", "quadrupole_coupling_size_MHz": 778, "highest_NQR_line_MHz": 167}, "Cu": {"Vzz_1e21_V_per_m2": -17.6, "asymmetry": 0.02, "Vzz_axis": "at right angles to c", "isotope": "63Cu", "quadrupole_coupling_size_MHz": 93.4, "highest_NQR_line_MHz": 46.7}, "F": {"Vzz_1e21_V_per_m2": 7.39, "asymmetry": 0.47}}}, "ground_state": {"method": "r²SCAN+U", "program": "dft", "energy_above_hull_meV_per_atom": 31, "magnetic_order": "antiferromagnetic"}, "notes_on_the_results": {"notes": ["Among the atoms of Cu, Vzz lies along 2 different directions.", "By Löwdin's projections, Cu's d orbitals hold 9.16 electrons, and dxy + dx²−y² − (dxz + dyz)/2 − dz² is −0.76, with z along the axis of Vzz. These counts move charge from anions to cations, so they compare only between sites with like neighbours, and to about 0.03 electron. A positive imbalance makes Vzz more positive, but uneven p orbitals, which aren't counted, often outweigh it.", "The remaining notes are on the crystal's structure and ground state.", "The electrons with a U may settle in several states, and this is the lowest that a search found in this cell."]}, "run_times": {"this_property": ["r²SCAN+U single point with electric field gradients (24 atoms, 144 k-points, spin-polarised): 52 s on 16 vCPUs (Intel Xeon).", "r²SCAN+U single point (24 atoms, 144 k-points, spin-polarised): 57 s on 16 vCPUs (Intel Xeon).", "Together these used 29 vCPU-minutes."]}}